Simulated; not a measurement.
{"formula": "BaInAlTe4", "space_group": "P4/nbm", "property": "infrared spectrum", "method": {"name": "r²SCAN+rVV10, from the harmonic vibrations at Γ and the Born charges, with the response to a field in r²SCAN", "program": "dft", "known_error": "In our tests of r²SCAN on 200 measured infrared and Raman lines of 41 crystals, half of the frequencies were within 1.6% and nine in ten within 7%, soft ones worst, but no intensity was compared with a measurement."}, "notes": ["By symmetry, the optical modes are 2A1g + B1g + 4B2g + 6Eg, seen in Raman spectra alone; 4A2u + 5Eu, seen in infrared spectra alone; and A1u + 2A2g + 2B1u + B2u, seen in neither.", "Only a few kinds of bond are examined in naming a mode's motion, so it may also stretch others.", "The lines are at their harmonic, transverse frequencies. Stability away from Γ wasn't calculated. Intensities are areas, averaged over directions and for a mole of the formula as it's written. A relative one has the largest as 100, and is null where symmetry forbids the line. Brackets give the direction of the field that is absorbed. Only the main shares of the kinetic energy are given.", "The values leave out spin–orbit coupling.", "The remaining notes are on the crystal's structure and ground state.", "The gap in r²SCAN+rVV10 is typically 20 to 30% too narrow, by our tests.", "With spin–orbit coupling a gap in r²SCAN+rVV10 is usually too narrow, so it needn't be nearer the real one than the gap without."], "caution": "Some of these results are doubtful; see the notes after them.", "values": {"infrared_active_lines": 9, "strongest_line_cm-1": 176, "its_intensity_km_per_mol": 364, "total_intensity_km_per_mol": 1328, "highest_polar_longitudinal_frequency_cm-1": 328, "lines": [{"frequency_cm-1": 30, "symmetry": "A2g", "relative_intensity": null, "raman_active": false, "kinetic_energy": "Ba 59%, Te 41%"}, {"frequency_cm-1": 41, "symmetry": "Eg", "relative_intensity": null, "raman_active": true, "kinetic_energy": "Te 46%, In 38%"}, {"frequency_cm-1": 50, "symmetry": "B2g", "relative_intensity": null, "raman_active": true, "kinetic_energy": "Te 77%, In 17%"}, {"frequency_cm-1": 57, "symmetry": "Eu (⊥ c)", "relative_intensity": 0, "raman_active": false, "kinetic_energy": "Te 51%, In 37%"}, {"frequency_cm-1": 64, "symmetry": "B2u", "relative_intensity": null, "raman_active": false, "kinetic_energy": "Te 100%"}, {"frequency_cm-1": 66, "symmetry": "Eg", "relative_intensity": null, "raman_active": true, "kinetic_energy": "Te 82%"}, {"frequency_cm-1": 67, "symmetry": "A2u (∥ c)", "relative_intensity": 7, "raman_active": false, "kinetic_energy": "Ba 74%, Te 23%"}, {"frequency_cm-1": 70, "symmetry": "Eu (⊥ c)", "relative_intensity": 5, "raman_active": false, "kinetic_energy": "Te 71%, Ba 22%"}, {"frequency_cm-1": 80, "symmetry": "B1g", "relative_intensity": null, "raman_active": true, "kinetic_energy": "Te 100%"}, {"frequency_cm-1": 84, "symmetry": "Eg", "relative_intensity": null, "raman_active": true, "kinetic_energy": "Te 95%"}, {"frequency_cm-1": 85, "symmetry": "A2g", "relative_intensity": null, "raman_active": false, "kinetic_energy": "Te 59%, Ba 41%"}, {"frequency_cm-1": 87, "symmetry": "A1u", "relative_intensity": null, "raman_active": false, "kinetic_energy": "Te 100%"}, {"frequency_cm-1": 92, "symmetry": "Eg", "relative_intensity": null, "raman_active": true, "kinetic_energy": "Ba 78%"}, {"frequency_cm-1": 98, "symmetry": "B2g", "relative_intensity": null, "raman_active": true, "kinetic_energy": "Te 71%, In 26%"}, {"frequency_cm-1": 101, "symmetry": "A2u (∥ c)", "relative_intensity": 2, "raman_active": false, "kinetic_energy": "Te 69%, In 22%"}, {"frequency_cm-1": 107, "symmetry": "Eu (⊥ c)", "relative_intensity": 51, "raman_active": false, "kinetic_energy": "Te 51%, Ba 49%"}, {"frequency_cm-1": 118, "symmetry": "B1u", "relative_intensity": null, "raman_active": false, "kinetic_energy": "Te 100%"}, {"frequency_cm-1": 123, "symmetry": "A1g", "relative_intensity": null, "raman_active": true, "kinetic_energy": "Te 100%"}, {"frequency_cm-1": 140, "symmetry": "B1u", "relative_intensity": null, "raman_active": false, "kinetic_energy": "Te 100%"}, {"frequency_cm-1": 140, "symmetry": "A1g", "relative_intensity": null, "raman_active": true, "kinetic_energy": "Te 100%"}, {"frequency_cm-1": 152, "symmetry": "Eu (⊥ c)", "relative_intensity": 35, "raman_active": false, "kinetic_energy": "Te 50%, In 48%", "motion": "stretches In–Te"}, {"frequency_cm-1": 160, "symmetry": "Eg", "relative_intensity": null, "raman_active": true, "kinetic_energy": "Te 53%, In 44%", "motion": "stretches In–Te"}, {"frequency_cm-1": 176, "symmetry": "A2u (∥ c)", "relative_intensity": 100, "raman_active": false, "kinetic_energy": "In 60%, Te 36%", "motion": "stretches In–Te"}, {"frequency_cm-1": 182, "symmetry": "B2g", "relative_intensity": null, "raman_active": true, "kinetic_energy": "In 54%, Te 43%", "motion": "stretches In–Te"}, {"frequency_cm-1": 285, "symmetry": "Eu (⊥ c)", "relative_intensity": 98, "raman_active": false, "kinetic_energy": "Al 87%", "motion": "stretches Al–Te"}, {"frequency_cm-1": 297, "symmetry": "Eg", "relative_intensity": null, "raman_active": true, "kinetic_energy": "Al 86%", "motion": "stretches Al–Te"}, {"frequency_cm-1": 308, "symmetry": "B2g", "relative_intensity": null, "raman_active": true, "kinetic_energy": "Al 88%", "motion": "stretches Al–Te"}, {"frequency_cm-1": 318, "symmetry": "A2u (∥ c)", "relative_intensity": 68, "raman_active": false, "kinetic_energy": "Al 89%", "motion": "stretches Al–Te"}]}, "structure": {"origin_choice": 2, "cell": {"a": 8.606, "c": 7.01}, "sites": [["Ba", "2a", 0.25, 0.25, 0], ["In", "2d", 0.75, 0.25, 0.5], ["Al", "2c", 0.75, 0.25, 0], ["Te", "8m", 0.0786, 0.9214, 0.2345]], "relaxed_in": "r²SCAN+rVV10", "starting_structure": "a calculated one, made by putting other elements into a structure from the Materials Project or the Crystallography Open Database and relaxing it with the learned potential PET-OMat"}, "ground_state": {"method": "r²SCAN+rVV10", "program": "dft", "energy_above_hull_meV_per_atom": 3, "magnetic_order": "none"}, "notes_on_the_results": {"notes": ["The second strongest line, at 285 cm⁻¹, is 98% as strong as the strongest, so a small error could make them change places.", "The Born charges, as means over directions and each element's atoms, are 2.64 for Ba, 3.02 for In, 2.20 for Al and −1.96 for Te. A line's dipole needn't follow from the mean Born charges, since their principal values run from 1.79 to 3.06 for Ba, from 2.31 to 4.44 for In, from 1.87 to 2.86 for Al and from −2.49 to −1.59 for Te."]}, "run_times": {"this_property": ["r²SCAN+rVV10 finite-difference Γ-point phonons with their ground state (14 atoms, 54 k-points): 2.9 min on 16 vCPUs (Intel Xeon).", "r²SCAN DFPT permittivity and Born charges with their ground state (14 atoms, 54 k-points, 128-point k-mesh for the density and further k-points of its own for the field's response): 1.7 min on 16 vCPUs (AMD EPYC).", "Together these used 73 vCPU-minutes."]}}